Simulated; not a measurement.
{"material": "Fdd2 PdF₄(110) on R-3m AgScO₂(0001)", "family": "junctions of semiconductors and insulators", "design": {"substrate": "AgScO2", "film": "PdF4", "fit": 1}, "method": "One abrupt interface between two stoichiometric slabs in vacuum, at 0 K, with the film strained to the substrate. Indices are on the axes of each space group's standard setting. Each crystal was relaxed beforehand in r²SCAN+rVV10 in VASP. The learned potential PET-MAD ranked its faces and endings, and with D3 chose the arrangement, and but for magnetic metals and some other magnets set the film's thinning and inner displacements and each slab's far face, which DFT holds as they are. r²SCAN+rVV10 in our DFT code (PAW, 480 eV, dipole correction) relaxed up to 6 Å on each side of the interface, and the same atoms of each slab alone, for up to three pairs of endings. The values are those of the pair with the highest work of separation less the cost of its two cuts, which is the potential's less what the bare slabs gain in DFT. Band edges are those of the unstrained bulk crystals in HSE06, plus any spin–orbit shift from r²SCAN in VASP, lined up by the atoms' potentials in each slab's middle, and followed to the interface along any field there.", "check_against_measurements": {"summary": "The valence offsets were compared with published measurements on 103 pairs, whatever face was measured, and the conduction offsets on 40, many of them derived from measured gaps. They were 0.91 and 0.93 eV off (root mean square). Half of the valence offsets were within 0.38 eV, but 19 missed by over 1 eV, and the worst by 3.9 eV. Sorted afterwards, those with a face that is said to be made neutral by a partly filled plane, or with a warning of a field, did no better than predicting no change, and those with a gap of over 6 eV were about 1.2 eV off. The work and the dipole are unchecked. About a fifth of the library was added after this comparison: most of its magnets, ordered alloys and semimetals, every crystal of over 24 atoms, and those with Pr, Nd or a noble gas.", "properties": {"valence offset": {"bar": "missed, with a mean error in a change of 0.92 eV, against a bar of 0.35 and 1.76 for predicting no change", "least_change_taken_as_resolved": "0.95 eV"}, "conduction offset": {"bar": "missed, with a mean error in a change of 0.70 eV, against a bar of 0.35 and 1.42 for predicting no change", "least_change_taken_as_resolved": "0.95 eV"}}}, "known_limit": "Our DFT code often warns that a k-mesh, which is shifted off Γ, lacks the crystal's symmetry. For 107 bulk crystals with that warning, the HSE06 gaps were within 0.1 eV of VASP's. Its effect on the slabs is untested.", "warnings": ["Nothing tests how far the two crystals would react in time, or whether this interface could be grown. Other faces, endings or oxygen contents can give very different values."], "caution": "Some of these results are doubtful; see the notes after them.", "substrate": {"formula": "AgScO2", "space_group": "R-3m", "lattice_lengths_A": [3.199, 3.199, 18.572], "face": "(0001)", "cells_in_the_ending": 2, "outer_planes_before_relaxing": "Ag, O₂ at 2.1 Å", "on_the_relaxed_bare_face": "each element's outermost atom lies at a depth of 0.0 Å for Ag, 1.4 Å for O and 2.4 Å for Sc", "hse06_gap_eV": 3.52, "r2scan_rvv10_gap_without_spin_orbit_coupling_eV": 2.52, "spin_orbit_coupling_included": true, "bare_ionisation_energy_eV": 4.56, "bare_electron_affinity_eV": 1.04}, "film": {"formula": "PdF4", "space_group": "Fdd2", "lattice_lengths_A": [9.1, 9.437, 5.586], "face": "(110)", "cells_in_the_ending": 1, "outer_planes_before_relaxing": "F, F at 0.6 Å, Pd₂F₂ at 1.8 Å, F₂ at 2.1 Å (the cut goes through a plane of F₂, and leaves it partly filled, with F)", "on_the_relaxed_bare_face": "each element's outermost atom lies at a depth of 0.0 Å for F and 1.8 Å for Pd", "note": "The lattice lengths are the unstrained crystal's, and the bare levels the strained film's.", "hse06_gap_eV": 2.96, "r2scan_rvv10_gap_without_spin_orbit_coupling_eV": 1.27, "spin_orbit_coupling_included": true, "bare_ionisation_energy_eV": 10.79, "bare_electron_affinity_eV": 7.83}, "fit": "1 cell of PdF₄(110) on 4 of AgScO₂(0001), with [001] along [1-100], in 35.5 Å² and 118 atoms; the film is strained by −0.8% and −2.4% in the plane and +1.2% along its normal", "values": {"valence_offset_eV": -1.71, "conduction_offset_eV": -2.27, "work_of_separation_J_per_m2": 1.66, "shortest_distance_across_A": 2.16, "interface_dipole_eV": 4.52, "alignment": "staggered (type II), with the lower conduction edge in PdF₄ and the higher valence edge in AgScO₂"}, "standard_errors": {"valence_offset_eV": 0.05, "conduction_offset_eV": 0.05, "interface_dipole_eV": 0.05}, "definitions": {"valence_offset_eV": "The film's valence edge less the substrate's.", "conduction_offset_eV": "The film's conduction edge less the substrate's.", "work_of_separation_J_per_m2": "The energy to part the interface into two relaxed slabs, with the film still strained.", "shortest_distance_across_A": "The shortest distance between an atom of the substrate and one of the film.", "interface_dipole_eV": "How far joining raises the film's levels against the substrate's, from where a common vacuum level puts them.", "standard_errors": "Rough allowances for tied endings, a field in a slab, charge in r²SCAN's bands or a semimetal's gap on the k-mesh. They aren't statistical, and leave out the method's own error."}, "search": ["the learned potential PET-MAD, with D3's dispersion, relaxed 32 placings, and has a work of separation of 1.88 J/m² for this one", "AgScO₂(0001) is made neutral by a partly filled outer plane, and ends, before relaxing and in 2 cells of its face, in Ag, O₂ at 2.1 Å", "PdF₄ ends, before relaxing and in one cell of its face, in F, F at 0.6 Å, Pd₂F₂ at 1.8 Å, F₂ at 2.1 Å (the cut goes through a plane of F₂, and leaves it partly filled, with F)"], "other_endings": [], "bonding": "shortest distance across 2.16 Å (F–Ag, the film's atom first); contacts within 1.17 times their covalent radii and 0.7 Å of both atoms' shortest: F–Ag 5.6 per nm² at 2.16–2.21 Å, F–Sc 2.8 per nm² at 2.50 Å, Pd–Ag 2.8 per nm² at 2.74 Å", "structure": {"cell_A": [[-4.799, -2.771, 0.0], [3.199, -5.541, 0.0], [0.0, 0.0, 56.0]], "symbols": "Ag O O Sc Sc O O Ag Ag O O Sc Sc O O Ag Ag O O Sc Sc O O Ag Ag O O Sc Sc O O Ag Ag O O Sc Sc O O Ag Ag O O Sc Sc O O Ag F F F F Pd Pd F F F F F F F F Pd Pd F F F F F F F F Pd Pd F F F F F F F F Pd Pd F F F F F F F F Pd Pd F F F F F F F F Pd Pd F F F F F F F F Pd Pd F F F F", "substrate_atoms": 48, "positions_from_the_learned_potential_A": [[-3.1, -3.63, 7.36], [-1.61, -2.77, 8.83], [-1.59, -8.3, 8.75], [-0.02, -1.85, 9.76], [0.02, -7.37, 9.89], [-3.23, -3.71, 10.85], [1.62, -6.45, 10.84], [-1.6, -0.92, 12.9], [-3.2, -3.69, 12.9], [-1.6, -0.92, 14.97], [-3.2, -3.69, 14.97], [0.0, -0.0, 16.0], [-1.6, -2.77, 16.0], [-3.2, -1.85, 17.03], [0.0, -1.85, 17.03], [0.0, -1.85, 19.09], [-3.2, -1.85, 19.09], [0.08, -1.81, 21.1], [-3.22, -1.86, 21.14], [-3.2, -3.7, 22.41], [1.62, -6.45, 22.03], [-1.52, -2.71, 23.09], [3.11, -5.56, 23.13], [-0.92, -1.82, 24.9], [-1.5, -6.4, 7.36], [-0.01, -5.54, 8.83], [-3.19, -5.53, 8.75], [1.58, -4.62, 9.76], [-1.58, -4.6, 9.89], [-1.63, -6.48, 10.85], [0.02, -3.68, 10.84], [0.0, -3.69, 12.9], [-1.6, -6.47, 12.9], [-0.0, -3.69, 14.97], [-1.6, -6.47, 14.97], [1.6, -2.77, 16.0], [0.0, -5.54, 16.0], [-1.6, -4.62, 17.03], [1.6, -4.62, 17.03], [1.6, -4.62, 19.09], [-1.6, -4.62, 19.09], [1.65, -4.58, 21.08], [-1.62, -4.63, 21.15], [-1.57, -6.46, 22.3], [0.01, -3.68, 22.05], [0.1, -5.49, 23.16], [1.56, -2.86, 23.17], [1.14, -4.53, 24.83], [-2.75, -4.77, 48.64], [-1.03, -7.11, 48.22], [0.11, -1.36, 47.01], [-2.22, -2.74, 46.96], [-2.93, -4.62, 46.82], [-0.04, -6.66, 46.74], [-0.96, -4.97, 46.59], [1.42, -3.63, 46.66], [-1.09, -7.44, 45.44], [1.24, -6.05, 45.33], [-2.97, -4.35, 44.83], [-0.49, -2.9, 44.73], [-0.72, -5.37, 43.63], [1.71, -4.0, 43.62], [1.04, -5.87, 43.41], [0.69, -2.38, 43.41], [-0.2, -0.68, 43.22], [-2.61, -2.11, 43.22], [-0.3, -3.09, 42.01], [-2.79, -4.54, 42.03], [1.01, -5.59, 41.48], [-1.31, -6.89, 41.49], [0.04, -1.03, 40.3], [-2.35, -2.5, 40.3], [-3.01, -4.37, 40.1], [-0.18, -6.43, 40.1], [-1.06, -4.73, 39.89], [1.41, -3.39, 39.89], [-1.16, -7.15, 38.7], [1.15, -5.83, 38.71], [-3.05, -4.1, 38.17], [-0.57, -2.63, 38.17], [-0.81, -5.08, 36.98], [1.59, -3.79, 36.98], [0.93, -5.66, 36.78], [0.56, -2.18, 36.78], [-0.32, -0.48, 36.58], [-2.65, -1.9, 36.57], [-0.42, -2.89, 35.38], [-2.91, -4.34, 35.4], [0.89, -5.39, 34.85], [-1.43, -6.69, 34.86], [-0.07, -0.82, 33.67], [-2.46, -2.3, 33.67], [-3.13, -4.17, 33.47], [-0.3, -6.23, 33.47], [-1.18, -4.53, 33.27], [1.29, -3.19, 33.26], [-1.28, -6.94, 32.07], [1.03, -5.63, 32.08], [-3.17, -3.9, 31.54], [-0.69, -2.43, 31.55], [-0.95, -4.93, 30.33], [1.48, -3.57, 30.38], [0.81, -5.43, 30.16], [0.45, -1.95, 30.17], [-0.43, -0.26, 29.93], [-2.84, -1.66, 29.91], [-0.56, -2.69, 28.8], [-3.05, -4.15, 28.74], [0.79, -5.13, 28.22], [-1.65, -6.54, 28.05], [-0.28, -0.74, 26.74], [-2.56, -2.05, 27.03], [-3.21, -3.91, 26.8], [-0.35, -5.91, 26.8], [-1.26, -4.19, 26.64], [1.05, -2.94, 26.4], [-1.38, -6.61, 25.36], [-3.13, -3.55, 24.96]], "relaxed_positions_A": [[-3.1, -3.63, 7.36], [-1.61, -2.77, 8.83], [-1.59, -8.3, 8.75], [-0.02, -1.85, 9.76], [0.02, -7.37, 9.89], [-3.23, -3.71, 10.85], [1.62, -6.45, 10.84], [-1.6, -0.92, 12.9], [-3.2, -3.69, 12.9], [-1.6, -0.92, 14.97], [-3.2, -3.69, 14.97], [0.0, 0.0, 16.0], [-1.6, -2.77, 16.0], [-3.2, -1.85, 17.03], [0.0, -1.85, 17.03], [0.0, -1.85, 19.09], [-3.2, -1.85, 19.09], [0.1, -1.83, 21.11], [-3.23, -1.88, 21.17], [-3.2, -3.73, 22.44], [1.63, -6.48, 22.02], [-1.5, -2.74, 23.11], [3.11, -5.6, 23.16], [-1.01, -1.73, 24.91], [-1.5, -6.4, 7.36], [-0.01, -5.54, 8.83], [-3.19, -5.53, 8.75], [1.58, -4.62, 9.76], [-1.58, -4.6, 9.89], [-1.63, -6.48, 10.85], [0.02, -3.68, 10.84], [0.0, -3.69, 12.9], [-1.6, -6.47, 12.9], [0.0, -3.69, 14.97], [-1.6, -6.47, 14.97], [1.6, -2.77, 16.0], [0.0, -5.54, 16.0], [-1.6, -4.62, 17.03], [1.6, -4.62, 17.03], [1.6, -4.62, 19.09], [-1.6, -4.62, 19.09], [1.66, -4.6, 21.09], [-1.63, -4.67, 21.18], [-1.57, -6.5, 22.34], [0.01, -3.71, 22.03], [0.13, -5.5, 23.2], [1.55, -2.92, 23.22], [1.0, -4.44, 24.82], [-2.76, -4.74, 48.58], [-1.04, -7.08, 48.15], [0.1, -1.32, 46.94], [-2.24, -2.71, 46.89], [-2.94, -4.59, 46.75], [-0.05, -6.63, 46.68], [-0.97, -4.94, 46.52], [1.41, -3.6, 46.59], [-1.11, -7.41, 45.37], [1.23, -6.02, 45.26], [-2.98, -4.32, 44.76], [-0.5, -2.86, 44.66], [-0.73, -5.34, 43.56], [1.7, -3.97, 43.55], [1.03, -5.84, 43.34], [0.67, -2.35, 43.34], [-0.21, -0.65, 43.15], [-2.62, -2.07, 43.15], [-0.31, -3.06, 41.94], [-2.8, -4.51, 41.96], [1.0, -5.56, 41.41], [-1.32, -6.86, 41.42], [0.03, -0.99, 40.23], [-2.36, -2.47, 40.23], [-3.02, -4.34, 40.03], [-0.19, -6.4, 40.03], [-1.08, -4.7, 39.83], [1.4, -3.36, 39.82], [-1.17, -7.12, 38.63], [1.14, -5.8, 38.64], [-3.06, -4.07, 38.1], [-0.58, -2.6, 38.11], [-0.82, -5.05, 36.91], [1.58, -3.76, 36.91], [0.92, -5.62, 36.72], [0.55, -2.15, 36.71], [-0.33, -0.45, 36.51], [-2.66, -1.87, 36.5], [-0.43, -2.86, 35.32], [-2.92, -4.31, 35.33], [0.88, -5.36, 34.79], [-1.44, -6.66, 34.79], [-0.08, -0.79, 33.6], [-2.48, -2.27, 33.6], [-3.14, -4.14, 33.4], [-0.31, -6.2, 33.4], [-1.19, -4.5, 33.2], [1.28, -3.15, 33.19], [-1.29, -6.91, 32.0], [1.02, -5.6, 32.02], [-3.18, -3.87, 31.47], [-0.7, -2.4, 31.48], [-0.95, -4.89, 30.28], [1.47, -3.55, 30.33], [0.81, -5.41, 30.09], [0.45, -1.93, 30.11], [-0.44, -0.24, 29.87], [-2.83, -1.64, 29.84], [-0.54, -2.68, 28.73], [-3.04, -4.13, 28.72], [0.8, -5.09, 28.17], [-1.64, -6.49, 28.03], [-0.3, -0.73, 26.74], [-2.58, -2.0, 26.99], [-3.21, -3.89, 26.78], [-0.35, -5.86, 26.74], [-1.26, -4.15, 26.56], [1.05, -2.96, 26.4], [-1.38, -6.58, 25.31], [-3.2, -3.55, 24.93]], "largest_force_eV_per_A": 0.033}, "notes_on_the_results": {"warnings": ["Alone, the slab of AgScO₂ has states deep in its gap, as a face that isn't fully reconstructed does. Its bare levels, the dipole and the work may therefore be far from a real surface's, and so may the line-up where the crystals hardly bond.", "The slab of PdF₄ carries a field, by which its levels are put 0.34 eV lower at the interface than in its middle. The values are less sure for that.", "Alone, the slab of PdF₄ has states deep in its gap, as a face that isn't fully reconstructed does. Its bare levels, the dipole and the work may therefore be far from a real surface's, and so may the line-up where the crystals hardly bond.", "The joined cell has next to no gap in r²SCAN, so the offsets depend on how the states there are filled.", "The joined cell has rearranged, moving an atom of Ag in AgScO₂ by 1.6 Å, and another search could end elsewhere.", "Alone, the slab of AgScO₂ has rearranged, moving an atom of Ag by 1.8 Å, much as in the joined cell. Its bare levels are that slab's, and the work is measured against it.", "The calculated cell of PdF₄ differs in shape from its measured one by over 5%, so the fit and the strains may not be the real crystal's."]}, "run_times": ["structure search with the learned potential PET-MAD and D3 (118 atoms): 419 s on 16 vCPUs (AMD EPYC).", "r²SCAN+rVV10 potentials and edges of a bulk crystal in our DFT code, 2 runs (4 to 10 atoms): 5 to 9 s each on 16 vCPUs (AMD EPYC).", "HSE06 band edges of a bulk crystal in our DFT code, 2 runs (4 to 10 atoms): 9 to 19 s each on 16 vCPUs (AMD EPYC, Intel Xeon).", "r²SCAN+rVV10 relaxation of a slab in our DFT code, 3 runs (48 to 118 atoms): 34 to 718 s each on 16 vCPUs (AMD EPYC, Intel Xeon).", "r²SCAN+rVV10 single point of a slab in our DFT code, 3 runs (48 to 118 atoms): 33 to 270 s each on 16 vCPUs (AMD EPYC, Intel Xeon)."]}